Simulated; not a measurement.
{"pair": "F–Hf", "atomic_numbers": [9, 72], "series": ["Short-range repulsion between F and another atom", "Short-range repulsion between Hf and another atom"], "about": "The energy of two neutral atoms as they're pushed together, over that of the separate atoms in the same method. It sets how an ion scatters and slows in plasma etching, sputtering and implantation. Each value is that of the lowest electronic state found with the nuclei at rest. A real collision can be too fast to stay in that state, and can eject electrons, and in a solid the neighbours change the last few eV.", "method": "All-electron calculations in PySCF, spin-unrestricted, with scalar relativity (spin-free X2C), Gaussian nuclei, density fitting and no spin–orbit coupling. The basis is Dyall's uncontracted all-electron triple-zeta one, to which we added even-tempered diffuse functions, and d and f functions in its gaps. It has no counterpoise correction. Of the functionals, r²SCAN is the main one, and only ωB97M-V has a term for dispersion.", "search": "At each distance r²SCAN searched the spins and the numbers of filled σ, π, δ and φ orbitals, in the like double-zeta basis, with real orbitals and the symmetry C2v. It moved one electron at a time, tried the neighbouring distances' configurations and orbitals, and tried opposite spins on the two atoms. The other methods ranked up to twelve of its configurations within 2 eV of its lowest, in that basis. Its own lowest few and each of theirs were then run in the triple-zeta basis, where each method gives its lowest. They all start from r²SCAN's orbitals, so they can miss a state that it puts higher or lacks, as where Hartree–Fock would part the two spins further, or slide into another of the same symmetry. No solution's stability was tested, so one may be a saddle point, and too high. For each free atom, up to eight within 2 eV were run in every method. A d-block atom was also run from every high-spin filling of its s and d orbitals, and of their hybrids. Under about 100 eV, Hartree–Fock then made a like search of its own for the pair, and gives the lower of its two results. MP2 and CCSD(T) weren't run on that search's states.", "correlated_methods": "CCSD(T) is unrestricted MP2 in the triple-zeta basis, plus the difference between CCSD(T) and MP2 in the double-zeta one, without its highest empty orbitals. For the pair it's the lowest over the configurations that are lowest in r²SCAN, ωB97M-V or MP2. A run with an amplitude over 0.6 has broken down, and isn't counted, for the pair or for an atom. CCSD(T) also needs the same Hartree–Fock determinant in both bases. So under 100 eV it isn't given where a jump in the difference between their MP2 correlation energies suggests otherwise, as at about 0.2% of points. MP2 and CCSD(T) correlate the outer 33 of the 81 electrons, and are given only at distances where a gap still lies between those and the rest. In MP2 tests of four heavy pairs that freeze shallow shells, that raised the repulsion by up to 4% at 20 to 110 eV, and by up to 16% at a few eV.", "formulas": "ZBL, Kr–C and Molière aren't calculations of this pair. They're the general screened Coulomb formulas that simulators of sputtering and implantation use, with the last two on Firsov's screening length, as in SDTrimSP's manual (Mutzke et al., report IPP 2019-02).", "numerical_checks": "A sample of 89 pairs was searched again, about twice as widely. Atoms with open d shells are the hardest to search, and there is one such atom in 39 of those pairs, and two in 14. Of the sample's 1845 distances, the second search was over 0.05 eV lower at 5 (at worst by 0.08 eV, for Mg–La at 2.2 Å, or 4% of its energy of 2.11 eV), and the first at 4 (at worst by 0.12 eV, for Br–Zr at 2 Å, or 7.1% of its energy of -1.67 eV). At 24 test geometries of 12 pairs, a much finer grid, exact integrals on the same density, and dropping fewer nearly dependent functions each moved r²SCAN's repulsion by at most 0.004 eV, and at most 0.7%.", "lab_check": "This sort of pair hasn't been checked against measurements, which we have only for pairs of noble gases. Pairs of noble gases missed our check against 26 curves of 14 pairs, which were fitted to the scattering of fast beams between 1954 and 1974, and mostly come from one review (Leonas, Sov. Phys. Usp. 15, 266 (1973)). At the middles of those curves, from 0.4 to 78 eV, r²SCAN's closest approach is off by a mean 5.4% (the mark was 5%, the signed mean is +3.7% and the worst 13%), CCSD(T)'s by 5.4% and the ZBL formula's by 9.7%. In its changes between pairs, of a mean 0.61 Å, r²SCAN is off by 21% (the mark was a third), with the right sign in 219 of the 222 over 0.1 Å.", "doubts": ["All the methods lack spin–orbit coupling, which is strong in Hf. In rough tests of six pairs with W, Pt, Pb or Bi (smeared r²SCAN without spin, in the double-zeta basis), it raised the repulsion by 8 to 48% at 2 to 5 eV, and moved it by up to 5% near 35 eV, and by at most 0.6% over 200 eV. So the last few eV are probably too low, and the free atom's spin needn't be the real one's."], "free_atoms_in_r²SCAN": {"F": {"spin": 1, "highest_filled_level_eV": -10.77}, "Hf": {"spin": 2, "highest_filled_level_eV": -3.78}}, "energies_eV": [{"distance_Å": 0.2, "r²SCAN": 10152.2, "LDA": 10143.9, "PBE0": 10149.9, "ωB97M-V": 10152.2, "Hartree–Fock": 10144.7, "MP2": 10146.6, "CCSD(T)": 10146.7, "ZBL": 11299.2, "Kr–C": 10651.7, "Molière": 10399.4}, {"distance_Å": 0.25, "r²SCAN": 6207.8, "LDA": 6200.1, "PBE0": 6206.6, "ωB97M-V": 6209.2, "Hartree–Fock": 6203.6, "MP2": 6204.3, "CCSD(T)": 6204.8, "ZBL": 6940.5, "Kr–C": 6553.6, "Molière": 6571.2}, {"distance_Å": 0.3, "r²SCAN": 4016.8, "LDA": 4009.5, "PBE0": 4016.3, "ωB97M-V": 4019.1, "Hartree–Fock": 4016.9, "MP2": 4014.8, "CCSD(T)": 4016.2, "ZBL": 4514.2, "Kr–C": 4268.9, "Molière": 4436.6}, {"distance_Å": 0.35, "r²SCAN": 2669.1, "LDA": 2662.8, "PBE0": 2668.7, "ωB97M-V": 2671.0, "Hartree–Fock": 2670.0, "MP2": 2665.4, "CCSD(T)": 2667.5, "ZBL": 3063.7, "Kr–C": 2896.1, "Molière": 3134.5}, {"distance_Å": 0.4, "r²SCAN": 1830.6, "LDA": 1825.0, "PBE0": 1830.2, "ωB97M-V": 1832.1, "Hartree–Fock": 1831.3, "MP2": 1826.4, "CCSD(T)": 1828.6, "ZBL": 2149.5, "Kr–C": 2026.7, "Molière": 2286.2}, {"distance_Å": 0.45, "r²SCAN": 1295.9, "LDA": 1291.0, "PBE0": 1295.8, "ωB97M-V": 1297.4, "Hartree–Fock": 1297.1, "MP2": 1292.0, "CCSD(T)": 1294.0, "ZBL": 1549.0, "Kr–C": 1454.2, "Molière": 1706.2}, {"distance_Å": 0.5, "r²SCAN": 939.3, "LDA": 934.7, "PBE0": 939.2, "ωB97M-V": 940.7, "Hartree–Fock": 941.4, "MP2": 935.8, "CCSD(T)": 937.8, "ZBL": 1141.0, "Kr–C": 1065.2, "Molière": 1295.1}, {"distance_Å": 0.6, "r²SCAN": 509.7, "LDA": 505.8, "PBE0": 509.9, "ωB97M-V": 511.2, "Hartree–Fock": 513.0, "MP2": 506.8, "CCSD(T)": 509.0, "ZBL": 651.9, "Kr–C": 600.9, "Molière": 773.4}, {"distance_Å": 0.7, "r²SCAN": 282.2, "LDA": 278.9, "PBE0": 282.4, "ωB97M-V": 283.5, "Hartree–Fock": 285.1, "MP2": 279.5, "CCSD(T)": 281.8, "ZBL": 392.4, "Kr–C": 357.0, "Molière": 477.2}, {"distance_Å": 0.8, "r²SCAN": 159.5, "LDA": 156.8, "PBE0": 159.7, "ωB97M-V": 160.7, "Hartree–Fock": 162.4, "MP2": 157.4, "CCSD(T)": 159.5, "ZBL": 245.5, "Kr–C": 220.6, "Molière": 301.1}, {"distance_Å": 0.9, "r²SCAN": 92.49, "LDA": 90.11, "PBE0": 92.69, "ωB97M-V": 93.55, "Hartree–Fock": 95.22, "MP2": 91.06, "CCSD(T)": 92.6, "ZBL": 158.3, "Kr–C": 140.3, "Molière": 193.1}, {"distance_Å": 1.0, "r²SCAN": 54.05, "LDA": 51.86, "PBE0": 54.24, "ωB97M-V": 54.65, "Hartree–Fock": 56.79, "MP2": 52.99, "CCSD(T)": 54.01, "ZBL": 104.6, "Kr–C": 91.28, "Molière": 125.4}, {"distance_Å": 1.1, "r²SCAN": 30.42, "LDA": 28.35, "PBE0": 30.61, "ωB97M-V": 30.96, "Hartree–Fock": 33.31, "MP2": 29.66, "CCSD(T)": 30.57, "ZBL": 70.53, "Kr–C": 60.4, "Molière": 82.3}, {"distance_Å": 1.2, "r²SCAN": 15.53, "LDA": 13.59, "PBE0": 15.72, "ωB97M-V": 16.01, "Hartree–Fock": 18.46, "MP2": 14.95, "CCSD(T)": 15.76, "ZBL": 48.44, "Kr–C": 40.5, "Molière": 54.46}, {"distance_Å": 1.3, "r²SCAN": 6.047, "LDA": 4.247, "PBE0": 6.241, "ωB97M-V": 6.452, "Hartree–Fock": 8.881, "MP2": 5.595, "CCSD(T)": 6.281, "ZBL": 33.82, "Kr–C": 27.44, "Molière": 36.28}, {"distance_Å": 1.4, "r²SCAN": 0.109, "LDA": -1.543, "PBE0": 0.299, "ωB97M-V": 0.434, "Hartree–Fock": 2.756, "MP2": -0.244, "CCSD(T)": 0.307, "ZBL": 23.97, "Kr–C": 18.74, "Molière": 24.32}, {"distance_Å": 1.5, "r²SCAN": -3.47, "LDA": -4.982, "PBE0": -3.286, "ωB97M-V": -3.222, "Hartree–Fock": -1.032, "MP2": -3.746, "CCSD(T)": -3.325, "ZBL": 17.23, "Kr–C": 12.89, "Molière": 16.38}, {"distance_Å": 1.6, "r²SCAN": -5.496, "LDA": -6.885, "PBE0": -5.319, "ωB97M-V": -5.318, "Hartree–Fock": -3.254, "MP2": -5.707, "CCSD(T)": -5.403, "ZBL": 12.54, "Kr–C": 8.913, "Molière": 11.09}], "closest_approach": {"about": "The turning point of a head-on collision with that energy in the centre-of-mass frame, by interpolating each method's energies.", "values": [{"energy_eV": 1, "distance_Å": {"r²SCAN": 1.381, "LDA": 1.35, "PBE0": 1.385, "ωB97M-V": 1.388, "Hartree–Fock": 1.44, "MP2": 1.374, "CCSD(T)": 1.385, "ZBL": 2.535, "Kr–C": 2.215, "Molière": 2.235}, "formulas'_errors_in_%_of_r²SCAN's_distance": {"ZBL": 83.5, "Kr–C": 60.4, "Molière": 61.8}, "of_the_methods_but_Hartree–Fock": {"spread_in_%_of_r²SCAN's_distance": 2.8, "against_ZBL": "all stop the atoms closer together"}}, {"energy_eV": 3, "distance_Å": {"r²SCAN": 1.345, "LDA": 1.318, "PBE0": 1.348, "ωB97M-V": 1.351, "Hartree–Fock": 1.395, "MP2": 1.339, "CCSD(T)": 1.349, "ZBL": 2.099, "Kr–C": 1.902, "Molière": 1.942}, "formulas'_errors_in_%_of_r²SCAN's_distance": {"ZBL": 56.1, "Kr–C": 41.4, "Molière": 44.3}, "of_the_methods_but_Hartree–Fock": {"spread_in_%_of_r²SCAN's_distance": 2.5, "against_ZBL": "all stop the atoms closer together"}}, {"energy_eV": 10, "distance_Å": {"r²SCAN": 1.253, "LDA": 1.233, "PBE0": 1.255, "ωB97M-V": 1.257, "Hartree–Fock": 1.286, "MP2": 1.247, "CCSD(T)": 1.255, "ZBL": 1.674, "Kr–C": 1.569, "Molière": 1.627}, "formulas'_errors_in_%_of_r²SCAN's_distance": {"ZBL": 33.6, "Kr–C": 25.2, "Molière": 29.9}, "of_the_methods_but_Hartree–Fock": {"spread_in_%_of_r²SCAN's_distance": 1.9, "against_ZBL": "all stop the atoms closer together"}}, {"energy_eV": 30, "distance_Å": {"r²SCAN": 1.102, "LDA": 1.091, "PBE0": 1.103, "ωB97M-V": 1.105, "Hartree–Fock": 1.119, "MP2": 1.098, "CCSD(T)": 1.103, "ZBL": 1.334, "Kr–C": 1.277, "Molière": 1.347}, "formulas'_errors_in_%_of_r²SCAN's_distance": {"ZBL": 21.1, "Kr–C": 15.8, "Molière": 22.2}, "of_the_methods_but_Hartree–Fock": {"spread_in_%_of_r²SCAN's_distance": 1.3, "against_ZBL": "all stop the atoms closer together"}}, {"energy_eV": 100, "distance_Å": {"r²SCAN": 0.885, "LDA": 0.881, "PBE0": 0.886, "ωB97M-V": 0.888, "Hartree–Fock": 0.891, "MP2": 0.883, "CCSD(T)": 0.886, "ZBL": 1.011, "Kr–C": 0.978, "Molière": 1.053}, "formulas'_errors_in_%_of_r²SCAN's_distance": {"ZBL": 14.2, "Kr–C": 10.5, "Molière": 19.0}, "of_the_methods_but_Hartree–Fock": {"spread_in_%_of_r²SCAN's_distance": 0.7, "against_ZBL": "all stop the atoms closer together"}}, {"energy_eV": 300, "distance_Å": {"r²SCAN": 0.689, "LDA": 0.688, "PBE0": 0.69, "ωB97M-V": 0.69, "Hartree–Fock": 0.691, "MP2": 0.688, "CCSD(T)": 0.689, "ZBL": 0.756, "Kr–C": 0.735, "Molière": 0.801}, "formulas'_errors_in_%_of_r²SCAN's_distance": {"ZBL": 9.7, "Kr–C": 6.7, "Molière": 16.2}, "of_the_methods_but_Hartree–Fock": {"spread_in_%_of_r²SCAN's_distance": 0.4, "against_ZBL": "all stop the atoms closer together"}}, {"energy_eV": 1000, "distance_Å": {"r²SCAN": 0.4901, "LDA": 0.4894, "PBE0": 0.4901, "ωB97M-V": 0.4904, "Hartree–Fock": 0.4905, "MP2": 0.4896, "CCSD(T)": 0.4899, "ZBL": 0.523, "Kr–C": 0.511, "Molière": 0.549}, "formulas'_errors_in_%_of_r²SCAN's_distance": {"ZBL": 6.6, "Kr–C": 4.2, "Molière": 12.0}, "of_the_methods_but_Hartree–Fock": {"spread_in_%_of_r²SCAN's_distance": 0.2, "against_ZBL": "all stop the atoms closer together"}}, {"energy_eV": 3000, "distance_Å": {"r²SCAN": 0.3353, "LDA": 0.335, "PBE0": 0.3353, "ωB97M-V": 0.3354, "Hartree–Fock": 0.3353, "MP2": 0.3352, "CCSD(T)": 0.3352, "ZBL": 0.3528, "Kr–C": 0.3453, "Molière": 0.3567}, "formulas'_errors_in_%_of_r²SCAN's_distance": {"ZBL": 5.2, "Kr–C": 3.0, "Molière": 6.4}, "of_the_methods_but_Hartree–Fock": {"spread_in_%_of_r²SCAN's_distance": 0.1, "against_ZBL": "all stop the atoms closer together"}}]}, "momentum_transfer_cross_section": {"about": "The classical scattering integral of 1 − cos θ over the impact area, at that energy in the centre-of-mass frame, by our own quadrature. A calculated curve counts only where it's positive, so the pair's attraction is left out. The nuclear stopping is the energy that the moving atom loses to one at rest, integrated over the impact area, and so is that area times half its loss in a head-on collision. It's for the elements' mean masses, and leaves out electronic stopping.", "values": [{"energy_eV": 100, "area_Å²": {"r²SCAN": 2.89, "LDA": 2.85, "PBE0": 2.89, "ωB97M-V": 2.9, "Hartree–Fock": 2.93, "MP2": 2.87, "CCSD(T)": 2.89, "ZBL": 3.81, "Kr–C": 3.56, "Molière": 4.07}, "formulas'_errors_in_%_of_r²SCAN's_area": {"ZBL": 32.1, "Kr–C": 23.3, "Molière": 41.0}, "nuclear_stopping": {"F on Hf": {"energy_in_the_laboratory_eV": 111, "eV_Å²": {"r²SCAN": 55.5, "ZBL": 73.3}}, "Hf on F": {"energy_in_the_laboratory_eV": 1040, "eV_Å²": {"r²SCAN": 522.0, "ZBL": 689.0}}}}, {"energy_eV": 300, "area_Å²": {"r²SCAN": 1.79, "LDA": 1.78, "PBE0": 1.79, "ωB97M-V": 1.8, "Hartree–Fock": 1.8, "MP2": 1.78, "CCSD(T)": 1.79, "ZBL": 2.2, "Kr–C": 2.08, "Molière": 2.45}, "formulas'_errors_in_%_of_r²SCAN's_area": {"ZBL": 22.8, "Kr–C": 15.9, "Molière": 36.7}, "nuclear_stopping": {"F on Hf": {"energy_in_the_laboratory_eV": 332, "eV_Å²": {"r²SCAN": 104.0, "ZBL": 127.0}}, "Hf on F": {"energy_in_the_laboratory_eV": 3119, "eV_Å²": {"r²SCAN": 973.0, "ZBL": 1190.0}}}}, {"energy_eV": 1000, "area_Å²": {"r²SCAN": 0.956, "LDA": 0.953, "PBE0": 0.956, "ωB97M-V": 0.958, "Hartree–Fock": 0.958, "MP2": 0.953, "CCSD(T)": 0.955, "ZBL": 1.1, "Kr–C": 1.05, "Molière": 1.23}, "formulas'_errors_in_%_of_r²SCAN's_area": {"ZBL": 15.0, "Kr–C": 9.4, "Molière": 29.0}, "nuclear_stopping": {"F on Hf": {"energy_in_the_laboratory_eV": 1106, "eV_Å²": {"r²SCAN": 184.0, "ZBL": 212.0}}, "Hf on F": {"energy_in_the_laboratory_eV": 10395, "eV_Å²": {"r²SCAN": 1730.0, "ZBL": 1990.0}}}}, {"energy_eV": 3000, "area_Å²": {"r²SCAN": 0.472, "LDA": 0.471, "PBE0": 0.472, "ωB97M-V": 0.472, "Hartree–Fock": 0.472, "MP2": 0.471, "CCSD(T)": 0.471, "ZBL": 0.527, "Kr–C": 0.505, "Molière": 0.564}, "formulas'_errors_in_%_of_r²SCAN's_area": {"ZBL": 11.8, "Kr–C": 7.1, "Molière": 19.6}, "nuclear_stopping": {"F on Hf": {"energy_in_the_laboratory_eV": 3319, "eV_Å²": {"r²SCAN": 272.0, "ZBL": 304.0}}, "Hf on F": {"energy_in_the_laboratory_eV": 31185, "eV_Å²": {"r²SCAN": 2560.0, "ZBL": 2860.0}}}}]}, "electronic_states": {"about": "In r²SCAN. The screening is the energy as a share of the bare nuclei's repulsion. The spin is the excess of electrons with one spin over those with the other, or 2S. Where S² is well over S(S + 1), the determinant mixes several spin states, and its spin needn't be the true ground state's. Other methods' spins are given where their lowest configuration's differs. A dipole is positive if the second atom's end is. The next configuration's energy is over the lowest's, and is given only where one that was run lies within 1 eV. It has to differ in its numbers of σ, π, δ or φ electrons, or of doubly filled orbitals.", "values": [{"distance_Å": 0.2, "screening": 0.218, "electrons": "29 σ, 32 π, 16 δ, 4 φ", "spin": 1, "S²": 0.75, "highest_filled_level_eV": -3.17, "dipole_D": -1.06, "starts_tried": 5}, {"distance_Å": 0.25, "screening": 0.166, "electrons": "29 σ, 32 π, 16 δ, 4 φ", "spin": 1, "S²": 0.75, "highest_filled_level_eV": -3.1, "dipole_D": -1.68, "starts_tried": 6}, {"distance_Å": 0.3, "screening": 0.129, "electrons": "29 σ, 32 π, 16 δ, 4 φ", "spin": 1, "S²": 0.75, "highest_filled_level_eV": -3.17, "dipole_D": -2.34, "starts_tried": 7}, {"distance_Å": 0.35, "screening": 0.1, "electrons": "29 σ, 32 π, 16 δ, 4 φ", "spin": 1, "S²": 0.75, "highest_filled_level_eV": -3.99, "dipole_D": -0.33, "starts_tried": 9}, {"distance_Å": 0.4, "screening": 0.0785, "electrons": "29 σ, 32 π, 16 δ, 4 φ", "spin": 1, "S²": 0.75, "highest_filled_level_eV": -4.2, "dipole_D": 0.19, "next_configuration_eV": 0.45, "starts_tried": 15}, {"distance_Å": 0.45, "screening": 0.0625, "electrons": "30 σ, 32 π, 15 δ, 4 φ", "spin": 1, "S²": 0.76, "highest_filled_level_eV": -5.07, "dipole_D": 1.34, "next_configuration_eV": 0.57, "starts_tried": 9}, {"distance_Å": 0.5, "screening": 0.0503, "electrons": "30 σ, 32 π, 15 δ, 4 φ", "spin": 1, "S²": 0.76, "highest_filled_level_eV": -4.81, "dipole_D": 1.37, "starts_tried": 14}, {"distance_Å": 0.6, "screening": 0.0328, "electrons": "30 σ, 32 π, 15 δ, 4 φ", "spin": 1, "S²": 0.76, "highest_filled_level_eV": -3.34, "dipole_D": 1.08, "starts_tried": 16}, {"distance_Å": 0.7, "screening": 0.0212, "electrons": "30 σ, 32 π, 15 δ, 4 φ", "spin": 1, "S²": 0.76, "highest_filled_level_eV": -2.16, "dipole_D": 0.37, "spin_in_other_methods": {"Hartree–Fock": 3}, "next_configuration_eV": 0.24, "starts_tried": 17}, {"distance_Å": 0.8, "screening": 0.0137, "electrons": "31 σ, 32 π, 14 δ, 4 φ", "spin": 1, "S²": 1.76, "highest_filled_level_eV": -3.1, "dipole_D": -4.38, "spin_in_other_methods": {"LDA": 3, "PBE0": 3, "ωB97M-V": 3, "Hartree–Fock": 3, "MP2": 3, "CCSD(T)": 3}, "next_configuration_eV": 0.74, "starts_tried": 19}, {"distance_Å": 0.9, "screening": 0.00892, "electrons": "31 σ, 32 π, 14 δ, 4 φ", "spin": 3, "S²": 3.76, "highest_filled_level_eV": -3.03, "dipole_D": -3.89, "next_configuration_eV": 0.69, "starts_tried": 19}, {"distance_Å": 1.0, "screening": 0.00579, "electrons": "32 σ, 32 π, 13 δ, 4 φ", "spin": 1, "S²": 0.76, "highest_filled_level_eV": -3.71, "dipole_D": -3.98, "next_configuration_eV": 0.2, "starts_tried": 19}, {"distance_Å": 1.1, "screening": 0.00359, "electrons": "32 σ, 32 π, 13 δ, 4 φ", "spin": 1, "S²": 0.76, "highest_filled_level_eV": -3.55, "dipole_D": -2.94, "next_configuration_eV": 0.71, "starts_tried": 14}, {"distance_Å": 1.2, "screening": 0.002, "electrons": "32 σ, 32 π, 13 δ, 4 φ", "spin": 1, "S²": 0.76, "highest_filled_level_eV": -3.33, "dipole_D": -2.03, "next_configuration_eV": 0.97, "starts_tried": 14}, {"distance_Å": 1.3, "screening": 0.000843, "electrons": "32 σ, 32 π, 13 δ, 4 φ", "spin": 1, "S²": 0.77, "highest_filled_level_eV": -3.31, "dipole_D": -1.29, "starts_tried": 17}, {"distance_Å": 1.4, "screening": 1.63e-05, "electrons": "32 σ, 32 π, 13 δ, 4 φ", "spin": 1, "S²": 0.77, "highest_filled_level_eV": -3.4, "dipole_D": -0.68, "starts_tried": 16}, {"distance_Å": 1.5, "screening": -0.000558, "electrons": "32 σ, 32 π, 13 δ, 4 φ", "spin": 1, "S²": 0.78, "highest_filled_level_eV": -3.56, "dipole_D": -0.16, "starts_tried": 16}, {"distance_Å": 1.6, "screening": -0.000942, "electrons": "32 σ, 32 π, 13 δ, 4 φ", "spin": 1, "S²": 0.79, "highest_filled_level_eV": -3.75, "dipole_D": 0.3, "next_configuration_eV": 0.94, "starts_tried": 16}]}, "convergence_with_the_basis": [{"distance_Å": 0.35, "r²SCAN_eV": {"double_zeta": 2695.7, "triple_zeta": 2669.1, "quadruple_zeta": 2666.3}, "triple_over_quadruple_in_%": 0.1}, {"distance_Å": 0.7, "r²SCAN_eV": {"double_zeta": 288.2, "triple_zeta": 282.2, "quadruple_zeta": 281.4}, "triple_over_quadruple_in_%": 0.3}, {"distance_Å": 1.1, "r²SCAN_eV": {"double_zeta": 31.06, "triple_zeta": 30.42, "quadruple_zeta": 30.25}, "triple_over_quadruple_in_%": 0.5}, {"distance_Å": 1.3, "r²SCAN_eV": {"double_zeta": 6.247, "triple_zeta": 6.047, "quadruple_zeta": 5.975}, "triple_over_quadruple_in_%": 1.2}], "against_VASP": {"about": "How close VASP's PAW files can come. These are other runs than those above: r²SCAN without spin and with Fermi smearing of 0.3 eV, for the pair and its atoms, so that both codes treat spin and occupations alike. The values are free energies. VASP had its PBE-made files, a cubic box of 11 Å and the stated cutoff. Its error is against PySCF with all electrons, and includes those of its frozen cores, its overlapping spheres, its cutoff and its box, and that of PySCF's basis. The box's reached 3.5% in tests with Cs, at 3 eV. VASP's error is given as a percentage only where the all-electron repulsion is over 3 eV. A null is a run that didn't converge or finish, as VASP's may not where its spheres overlap far.", "values": [{"distance_Å": 0.8, "all_electrons_eV": 158.9, "VASP_eV": {"F and Hf at 400 eV": 86.39, "F and Hf_pv at 400 eV": 180.0, "F_h_GW and Hf_sv_GW at 900 eV": 169.4}, "error_in_%": {"F and Hf at 400 eV": -45.6, "F and Hf_pv at 400 eV": 13.3, "F_h_GW and Hf_sv_GW at 900 eV": 6.6}}, {"distance_Å": 0.9, "all_electrons_eV": 91.84, "VASP_eV": {"F and Hf at 400 eV": 54.6, "F and Hf_pv at 400 eV": 111.6, "F_h_GW and Hf_sv_GW at 900 eV": 102.3}, "error_in_%": {"F and Hf at 400 eV": -40.5, "F and Hf_pv at 400 eV": 21.6, "F_h_GW and Hf_sv_GW at 900 eV": 11.4}}, {"distance_Å": 1.0, "all_electrons_eV": 53.16, "VASP_eV": {"F and Hf at 400 eV": 32.63, "F and Hf_pv at 400 eV": 67.41, "F_h_GW and Hf_sv_GW at 900 eV": 60.63}, "error_in_%": {"F and Hf at 400 eV": -38.6, "F and Hf_pv at 400 eV": 26.8, "F_h_GW and Hf_sv_GW at 900 eV": 14.1}}, {"distance_Å": 1.1, "all_electrons_eV": 29.57, "VASP_eV": {"F and Hf at 400 eV": 17.57, "F and Hf_pv at 400 eV": 38.35, "F_h_GW and Hf_sv_GW at 900 eV": 33.89}, "error_in_%": {"F and Hf at 400 eV": -40.6, "F and Hf_pv at 400 eV": 29.7, "F_h_GW and Hf_sv_GW at 900 eV": 14.6}}, {"distance_Å": 1.2, "all_electrons_eV": 14.7, "VASP_eV": {"F and Hf at 400 eV": 7.469, "F and Hf_pv at 400 eV": 19.24, "F_h_GW and Hf_sv_GW at 900 eV": 16.93}, "error_in_%": {"F and Hf at 400 eV": -49.2, "F and Hf_pv at 400 eV": 30.9, "F_h_GW and Hf_sv_GW at 900 eV": 15.1}}, {"distance_Å": 1.3, "all_electrons_eV": 5.226, "VASP_eV": {"F and Hf at 400 eV": 0.965, "F and Hf_pv at 400 eV": 7.098, "F_h_GW and Hf_sv_GW at 900 eV": 6.4}, "error_in_%": {"F and Hf at 400 eV": -81.5, "F and Hf_pv at 400 eV": 35.8, "F_h_GW and Hf_sv_GW at 900 eV": 22.5}}, {"distance_Å": 1.4, "all_electrons_eV": -0.701, "VASP_eV": {"F and Hf at 400 eV": -3.031, "F and Hf_pv at 400 eV": -0.17, "F_h_GW and Hf_sv_GW at 900 eV": -0.069}}, {"distance_Å": 1.5, "all_electrons_eV": -4.269, "VASP_eV": {"F and Hf at 400 eV": -5.397, "F and Hf_pv at 400 eV": -4.242, "F_h_GW and Hf_sv_GW at 900 eV": -3.959}}, {"distance_Å": 1.6, "all_electrons_eV": -6.285, "VASP_eV": {"F and Hf at 400 eV": -6.754, "F and Hf_pv at 400 eV": -6.379, "F_h_GW and Hf_sv_GW at 900 eV": -6.157}}, {"distance_Å": 1.8, "all_electrons_eV": -7.686, "VASP_eV": {"F and Hf at 400 eV": -7.725, "F and Hf_pv at 400 eV": -7.751, "F_h_GW and Hf_sv_GW at 900 eV": -7.675}}, {"distance_Å": 2.0, "all_electrons_eV": -7.457, "VASP_eV": {"F and Hf at 400 eV": -7.416, "F and Hf_pv at 400 eV": -7.481, "F_h_GW and Hf_sv_GW at 900 eV": -7.442}}]}, "run_times": ["a free atom's levels in PySCF, in r²SCAN and then Hartree–Fock, to choose its frozen core, 2 runs (1 atoms): 3 to 20 s each on 16 vCPUs (AMD EPYC).", "all-electron runs of a free atom in PySCF: a search of its configurations in r²SCAN, and then LDA, PBE0, ωB97M-V, Hartree–Fock, MP2 and CCSD(T), 2 runs (1 atoms): 6 to 361 s each on 16 vCPUs (AMD EPYC).", "all-electron runs of the pair at each distance in PySCF: a search of its configurations in r²SCAN, and then LDA, PBE0, ωB97M-V, Hartree–Fock, MP2 and CCSD(T) (2 atoms): 2,469 s on 32 vCPUs (AMD EPYC).", "a search of the pair's configurations, in all-electron Hartree–Fock in PySCF (2 atoms): 1,281 s on 16 vCPUs (AMD EPYC).", "all-electron runs of a free atom in PySCF, from each high-spin filling of its s and d orbitals: r²SCAN, LDA, PBE0, ωB97M-V, Hartree–Fock, MP2 and CCSD(T) (1 atoms): 365 s on 16 vCPUs (Intel Xeon).", "all-electron r²SCAN single points without spin in PySCF, of the pair and its atoms (2 atoms): 85 s on 16 vCPUs (AMD EPYC)."]}